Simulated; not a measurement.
{"formula": "Mg2CdSeS2", "space_group": "Cmc2_1", "property": "infrared spectrum", "method": {"name": "r²SCAN+rVV10, from the harmonic vibrations at Γ and the Born charges, with the response to a field in r²SCAN", "program": "dft", "known_error": "In our tests of r²SCAN on 200 measured infrared and Raman lines of 41 crystals, half of the frequencies were within 1.6% and nine in ten within 7%, soft ones worst, but no intensity was compared with a measurement."}, "notes": ["By symmetry, the optical modes are 8A2, seen in Raman spectra alone; and 9A1 + 7B1 + 9B2, seen in both Raman and infrared spectra.", "Only a few kinds of bond are examined in naming a mode's motion, so it may also stretch others.", "The lines are at their harmonic, transverse frequencies. Stability away from Γ wasn't calculated. Intensities are areas, averaged over directions and for a mole of the formula as it's written. A relative one has the largest as 100, and is null where symmetry forbids the line. Brackets give the direction of the field that is absorbed. Only the main shares of the kinetic energy are given.", "The remaining notes are on the crystal's structure and ground state.", "The gap in r²SCAN+rVV10 is typically 20 to 30% too narrow, by our tests."], "caution": "Some of these results are doubtful; see the notes after them.", "structure": {"cell": {"a": 12.379, "b": 7.112, "c": 6.644}, "sites": [["Mg", "8b", 0.1739, 0.1601, 0], ["Cd", "4a", 0, 0.3201, 0.4829], ["Se", "4a", 0, 0.3205, 0.8823], ["S", "8b", 0.1735, 0.1604, 0.3684]], "relaxed_in": "r²SCAN+rVV10", "starting_structure": "a calculated one from the Alexandria database"}, "values": {"infrared_active_lines": 25, "strongest_line_cm-1": 341, "its_intensity_km_per_mol": 461, "total_intensity_km_per_mol": 1904, "highest_polar_longitudinal_frequency_cm-1": 402, "lines": [{"frequency_cm-1": 51, "symmetry": "A1 (∥ c)", "relative_intensity": 0, "raman_active": true, "kinetic_energy": "Cd 57%, Se 25%"}, {"frequency_cm-1": 54, "symmetry": "A2", "relative_intensity": null, "raman_active": true, "kinetic_energy": "Cd 57%, S 17%, Se 16%"}, {"frequency_cm-1": 69, "symmetry": "B2 (∥ b)", "relative_intensity": 0, "raman_active": true, "kinetic_energy": "Cd 71%, Se 23%"}, {"frequency_cm-1": 87, "symmetry": "A1 (∥ c)", "relative_intensity": 2, "raman_active": true, "kinetic_energy": "Cd 34%, S 34%, Mg 29%"}, {"frequency_cm-1": 95, "symmetry": "A2", "relative_intensity": null, "raman_active": true, "kinetic_energy": "Se 51%, Cd 23%, Mg 19%"}, {"frequency_cm-1": 100, "symmetry": "B1 (∥ a)", "relative_intensity": 1, "raman_active": true, "kinetic_energy": "Cd 44%, Se 34%, Mg 16%"}, {"frequency_cm-1": 101, "symmetry": "B2 (∥ b)", "relative_intensity": 1, "raman_active": true, "kinetic_energy": "S 36%, Mg 30%, Cd 30%"}, {"frequency_cm-1": 129, "symmetry": "A1 (∥ c)", "relative_intensity": 0, "raman_active": true, "kinetic_energy": "S 37%, Mg 34%, Cd 27%"}, {"frequency_cm-1": 139, "symmetry": "A2", "relative_intensity": null, "raman_active": true, "kinetic_energy": "Mg 49%, S 48%"}, {"frequency_cm-1": 147, "symmetry": "B1 (∥ a)", "relative_intensity": 0, "raman_active": true, "kinetic_energy": "Mg 49%, S 48%"}, {"frequency_cm-1": 159, "symmetry": "A1 (∥ c)", "relative_intensity": 8, "raman_active": true, "kinetic_energy": "Se 65%, Cd 18%"}, {"frequency_cm-1": 165, "symmetry": "B2 (∥ b)", "relative_intensity": 2, "raman_active": true, "kinetic_energy": "Se 51%, Cd 34%"}, {"frequency_cm-1": 175, "symmetry": "B2 (∥ b)", "relative_intensity": 10, "raman_active": true, "kinetic_energy": "Se 77%, Cd 20%"}, {"frequency_cm-1": 179, "symmetry": "A1 (∥ c)", "relative_intensity": 10, "raman_active": true, "kinetic_energy": "Se 69%, Cd 22%"}, {"frequency_cm-1": 208, "symmetry": "B1 (∥ a)", "relative_intensity": 0, "raman_active": true, "kinetic_energy": "S 46%, Se 23%, Mg 23%"}, {"frequency_cm-1": 216, "symmetry": "A2", "relative_intensity": null, "raman_active": true, "kinetic_energy": "S 52%, Mg 32%"}, {"frequency_cm-1": 234, "symmetry": "B2 (∥ b)", "relative_intensity": 0, "raman_active": true, "kinetic_energy": "S 56%, Mg 28%"}, {"frequency_cm-1": 246, "symmetry": "B2 (∥ b)", "relative_intensity": 8, "raman_active": true, "kinetic_energy": "S 55%, Mg 36%"}, {"frequency_cm-1": 247, "symmetry": "A2", "relative_intensity": null, "raman_active": true, "kinetic_energy": "S 65%", "motion": "stretches Cd–S"}, {"frequency_cm-1": 258, "symmetry": "B1 (∥ a)", "relative_intensity": 44, "raman_active": true, "kinetic_energy": "S 57%, Mg 29%", "motion": "stretches Cd–S"}, {"frequency_cm-1": 263, "symmetry": "A1 (∥ c)", "relative_intensity": 4, "raman_active": true, "kinetic_energy": "S 85%", "motion": "stretches Cd–S"}, {"frequency_cm-1": 283, "symmetry": "A1 (∥ c)", "relative_intensity": 15, "raman_active": true, "kinetic_energy": "Mg 84%"}, {"frequency_cm-1": 297, "symmetry": "A2", "relative_intensity": null, "raman_active": true, "kinetic_energy": "Mg 68%, S 23%"}, {"frequency_cm-1": 301, "symmetry": "B1 (∥ a)", "relative_intensity": 4, "raman_active": true, "kinetic_energy": "Mg 54%, S 35%"}, {"frequency_cm-1": 312, "symmetry": "B2 (∥ b)", "relative_intensity": 32, "raman_active": true, "kinetic_energy": "Mg 54%, S 45%", "motion": "stretches Mg–S"}, {"frequency_cm-1": 333, "symmetry": "B1 (∥ a)", "relative_intensity": 87, "raman_active": true, "kinetic_energy": "Mg 65%, S 35%", "motion": "stretches Mg–S"}, {"frequency_cm-1": 335, "symmetry": "B2 (∥ b)", "relative_intensity": 4, "raman_active": true, "kinetic_energy": "Mg 68%, S 31%", "motion": "stretches Mg–S"}, {"frequency_cm-1": 336, "symmetry": "A2", "relative_intensity": null, "raman_active": true, "kinetic_energy": "Mg 62%, S 38%", "motion": "stretches Mg–S"}, {"frequency_cm-1": 341, "symmetry": "A1 (∥ c)", "relative_intensity": 100, "raman_active": true, "kinetic_energy": "Mg 54%, S 46%", "motion": "stretches Mg–S"}, {"frequency_cm-1": 344, "symmetry": "A2", "relative_intensity": null, "raman_active": true, "kinetic_energy": "S 50%, Mg 50%", "motion": "stretches Mg–S"}, {"frequency_cm-1": 345, "symmetry": "B1 (∥ a)", "relative_intensity": 1, "raman_active": true, "kinetic_energy": "S 52%, Mg 48%", "motion": "stretches Mg–S"}, {"frequency_cm-1": 347, "symmetry": "A1 (∥ c)", "relative_intensity": 0, "raman_active": true, "kinetic_energy": "Mg 50%, S 50%", "motion": "stretches Mg–S"}, {"frequency_cm-1": 351, "symmetry": "B2 (∥ b)", "relative_intensity": 77, "raman_active": true, "kinetic_energy": "Mg 54%, S 45%", "motion": "stretches Mg–S"}]}, "ground_state": {"method": "r²SCAN+rVV10", "program": "dft", "energy_above_hull_meV_per_atom": 59, "magnetic_order": "none"}, "notes_on_the_results": {"notes": ["The second strongest line, at 333 cm⁻¹, is 87% as strong as the strongest, so a small error could make them change places.", "The Born charges, as means over directions and each element's atoms, are 1.92 for Mg, 2.11 for Cd, −1.88 for Se and −2.04 for S."]}, "run_times": {"this_property": ["r²SCAN+rVV10 finite-difference Γ-point phonons with their ground state (12 atoms, 72 k-points): 1.9 min on 16 vCPUs (AMD EPYC).", "r²SCAN DFPT permittivity and Born charges with their ground state (12 atoms, 72 k-points, further k-points of its own for the field's response): 50 s on 16 vCPUs (Intel Xeon).", "Together these used 43 vCPU-minutes."]}}